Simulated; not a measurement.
{"fragment": "SiI3N(C(CH3)(NCH3))(CH3)", "formula": "SiC4H9N2I3", "face": "CsCl-type RuSi(110)", "about": "Part of a network of reactions for the thermal atomic layer deposition of RuSi on itself. The slab was cut from the crystal at rev-vdW-DF2's lattice (a = 2.931 Å), and is 6.3 Å thick, with its lowest 50% of atoms held and Ru and Si outermost. In rev-vdW-DF2 it had the lowest surface energy of 8 endings of 5 low-index faces that aren't polar, each in its smallest cell, at chemical potentials midway between those of the film's equilibria with its two neighbouring solids. In rev-vdW-DF2's tests of this slab with Cl, CO and an adatom, a finer k-mesh than the energies' moved an energy of adsorption by up to 0.03 eV (1.5%), a wider cell (where the site was the same) by 0.02 eV (1.1%), and more held layers by 0.04 eV (2.2%), where the percentages are of those energies' mean size. The film is taken to be this form of the crystal, though it may grow in another, or be amorphous.", "method": "Plane-wave PAW DFT. rev-vdW-DF2 made the structures and vibrations, from starts that learned potentials proposed, and r²SCAN+rVV10, optB88-vdW and RPBE are single points on those structures. optB88-vdW is close kin to rev-vdW-DF2, so their agreement shows little, and RPBE has no dispersion, so it binds large fragments too weakly. A star marks what is adsorbed. Each fragment is alone in its cell on a clean face, where a film that grows is crowded and rough. Energies are electronic, with no zero-point energy unless they say so. The slab is Ru56Si56, with its lowest 56 atoms held, in a cell of 1.70 nm² by 25 Å, with a dipole correction. Its k-mesh is 2×2 shifted for structures and 3×3 for energies, which are extrapolated from a Gaussian smearing of 0.2 eV. Each energy had a search for lower electronic states. rev-vdW-DF2's also tested for a magnet, and the other methods have spin only where it found one. Free molecules and solids were relaxed in rev-vdW-DF2 too, in cells and meshes of their own, and each method has one cutoff for them and the slab. Atoms count as bonded within 1.22 times the sum of their covalent radii plus 0.1 Å, and hollows of different stacking aren't told apart. Wavenumbers are with the slab held still, so by the reduced mass the stretch of a bond to one of its atoms is too low, by up to about half where that atom is much the lighter.", "search": "The learned potential PET-MAD relaxed 112 starts, which were made by bringing the free molecule down onto the face, so a form that lies behind a barrier isn't among them. It then tried 96 changes to the lowest. Another learned potential relaxed 144 more starts. DFT relaxed 4 of the proposed structures.", "known_errors": ["Against 9 binding energies of H, O and small molecules on Ru, Rh and Ir, derived from measurements, the mean absolute error was 0.33 eV (29% of the mean size) in rev-vdW-DF2, 0.49 (43%) in r²SCAN+rVV10, 0.33 (29%) in optB88-vdW and 0.29 (25%) in RPBE. In rev-vdW-DF2, all of them were too strong. RPBE's error is mostly that of NH₃ and two alkanes, which it binds too weakly or not at all. In rev-vdW-DF2, 7 differences between them of over 0.2 eV (0.61 on average) were 25% off, and 100% had the right sign. So rev-vdW-DF2 missed our pass mark (0.2 eV and 25%, with differences under 50% off and 85% right in sign). Trends between faces are barely tested. No measured case had a halogen, a precursor or a large ligand, or was on Mo or a compound.", "A random 75 early fragments were searched again, about three times as hard and from another seed. In rev-vdW-DF2 that found a state over 0.1 eV lower (3% of a mean formation energy) in 6 of them, by at most 0.8 eV. The larger ones among them had had about 50 to 65 starts on PET-MAD, where later ones have 112."], "first_starts_that_became_something_else_on_PET-MAD": {"SiI2N(C(CH3)(NCH3))(CH3)* + I*": 3}, "adsorption_energy_eV": {"reaction": "SiI3N(C(CH3)(NCH3))(CH3)(g) → SiI3N(C(CH3)(NCH3))(CH3)*", "rev-vdW-DF2": -1.16, "r²SCAN+rVV10": -1.32, "optB88-vdW": -1.22, "RPBE": 1.06, "range": "2.38 eV, 200% of their mean size (0.16 eV without RPBE)", "signs": "differ, but only by RPBE's"}, "formation_energy_eV": {"reaction": "4 CH4(g) + 2 NH3(g) + SiH4(g) + 3 HI(g) → SiI3N(C(CH3)(NCH3))(CH3)* + 10 H2(g)", "rev-vdW-DF2": 0.66, "r²SCAN+rVV10": 1.02, "optB88-vdW": 0.48, "RPBE": 4.37, "range": "3.89 eV, 238% of their mean size (0.54 eV without RPBE)", "signs": "agree"}, "desorption": {"about": "Whole, by detailed balance with an ideal gas, assuming that every collision sticks with no barrier, on 15 sites a nm². It may react sooner. The adsorbate's atoms vibrate harmonically on a rigid slab, with imaginary modes and those under 50 cm⁻¹ raised to that, which understates the entropy of what is loosely bound.", "°C": [200, 300, 400], "rev-vdW-DF2_zero_point_change_on_adsorbing_eV": 0.03, "free_energy_of_adsorption_at_10_Pa_eV": {"rev-vdW-DF2": [0.48, 0.81, 1.14], "r²SCAN+rVV10": [0.32, 0.65, 0.99], "optB88-vdW": [0.42, 0.76, 1.09]}, "log10_rate_constant_per_s": {"rev-vdW-DF2": [8.7, 10.7, 12.0], "r²SCAN+rVV10": [7.0, 9.3, 10.9], "optB88-vdW": [8.0, 10.2, 11.6], "range": [1.7, 1.4, 1.1]}, "unbound_at_this_structure_or_too_weakly_bound_for_a_rate_in": ["RPBE"]}, "in_rev-vdW-DF2": {"bonded": "N to 1 Ru; I to 1 Ru (×2)", "bonds_to_the_slab_Å": {"N5–Ru(s)": [2.31], "I17–Ru(s)": [2.75], "I18–Ru(s)": [2.76]}, "own_bonds_Å": {"C1–N5": 1.47, "N5–C6": 1.3, "C6–C7": 1.51, "C6–N11": 1.41, "N11–C12": 1.48, "N11–Si16": 1.75, "Si16–I17": 2.51, "Si16–I18": 2.5, "Si16–I19": 2.5}, "bader_charge_e": 0.15, "bader_charges_e": {"C1": 0.29, "N5": -1.09, "C6": 0.97, "C7": 0.01, "N11": -1.44, "C12": 0.28, "Si16": 1.79, "I17": -0.26, "I18": -0.25, "I19": -0.43}, "work_function_eV": {"clean": 5.13, "with_it": 3.98}, "d_band_centre_of_the_bonded_atoms_when_clean_eV": -1.32, "largest_move_of_a_slab_atom_Å": 0.19, "wavenumbers_cm-1": "23 25 36 45 53 63 75 84 94 97 104 125 131 152 165 191 217 241 272 302 353 367 383 410 484 519 549 682 828 952 988 1015 1063 1071 1092 1098 1137 1250 1348 1374 1401 1404 1413 1423 1435 1444 1454 1545 2903 2910 2942 2968 2981 3006 3009 3021 3065", "poses_and_their_eV_above_it_on_the_structures_mesh": [["N to 1 Ru; I to 1 Ru (×2)", 0.0], ["N to 1 Ru; I to 1 Ru (×2)", 0.05], ["I to 1 Ru (×2)", 0.19]], "structure_Å": "C1 0.00 0.00 2.85; H2 0.02 -0.97 2.34; H3 -0.09 -0.18 3.93; H4 0.97 0.50 2.65; N5 -1.12 0.79 2.33; C6 -1.55 1.72 3.14; C7 -0.74 2.19 4.33; H8 0.32 2.30 4.07; H9 -0.82 1.46 5.15; H10 -1.12 3.15 4.71; N11 -2.84 2.27 2.98; C12 -3.00 3.72 3.23; H13 -2.09 4.25 2.93; H14 -3.82 4.10 2.60; H15 -3.23 3.94 4.29; Si16 -4.17 1.25 3.49; I17 -6.31 2.30 2.70; I18 -3.96 -1.11 2.70; I19 -4.29 1.18 5.98; Ru(s) -1.37 0.75 0.03; Ru(s) -6.16 2.42 -0.05; Ru(s) -3.80 -0.96 -0.06"}, "run_times": ["a search for a fragment's poses with the learned potential PET-MAD (131 atoms): 1,267 s on 16 vCPUs (AMD EPYC).", "relaxations with a learned potential, and not DFT (131 atoms): 34 s on one shared H100.", "rev-vdW-DF2 relaxation of a slab, 5 runs (112 to 131 atoms): 51 to 1,373 s each on 16 vCPUs (AMD EPYC, Intel Xeon).", "rev-vdW-DF2 single point on a slab, with a search for lower electronic states, 3 runs (112 to 131 atoms): 32 to 483 s each on 16 vCPUs (AMD EPYC).", "r²SCAN+rVV10 single point on a slab, with a search for lower electronic states, 2 runs (112 to 131 atoms): 223 to 232 s each on 16 vCPUs (AMD EPYC).", "optB88-vdW single point on a slab, with a search for lower electronic states, 2 runs (112 to 131 atoms): 64 to 104 s each on 16 vCPUs (AMD EPYC).", "RPBE single point on a slab, with a search for lower electronic states, 2 runs (112 to 131 atoms): 51 to 148 s each on 16 vCPUs (AMD EPYC, Intel Xeon).", "rev-vdW-DF2 force constants of an adsorbate by finite differences in the DFT code, 4 runs (131 atoms): 804 to 1,260 s each on 16 vCPUs (AMD EPYC)."]}